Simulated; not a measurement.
{"formula": "Nb6WGa", "space_group": "Pm-3", "property": "relaxed structure and formation energy", "method": {"name": "r²SCAN", "program": "dft", "known_error": "On alloys and other crystals with few anions or none in our tests, it missed measured formation enthalpies by 0.05 eV per atom and volumes by 1.5% on average. Its competing phases and elements may have used any of our builds. Put on one zero, their energies agreed within 0.13 meV per atom in nine of ten, but about one magnetic run in fifty ended in another state."}, "notes": ["A learned potential took the relaxation's first steps, and DFT finished it. No distortion of lower symmetry was looked for, except any that an order of spins or orbitals brings, so the crystal may be unstable against one.", "The values with spin–orbit coupling rest on a further run, with no atom moved. All the others leave it out.", "The hull is built from a list of measured and predicted phases of these elements, in the same method. Most of those were relaxed by a learned potential and then loosely by DFT, which in a few left the potential's cell as it was.", "In our tests the cohesive energies of 22 transition metals missed by 0.4 eV per atom on average, and a compound carries its elements' errors in proportion.", "The states at the Fermi level are averaged over about 0.1 eV.", "The formation energy is relative to bcc Nb, bcc W and α-Ga.", "Our list of phases has no other structure of this formula, so none was compared."], "values": {"formation_energy_eV_per_atom": -0.146, "energy_above_hull_meV_per_atom": 9, "cohesive_energy_eV_per_atom": 6.32, "band_gap_eV": 0.0, "states_at_fermi_level_per_eV_per_atom": 0.66, "unenhanced_sommerfeld_coefficient_mJ_per_K2_per_mol_of_atoms": 1.57, "density_g_per_cm3": 9.66, "volume_Å3_per_atom": 17.44, "magnetic_order": "none", "formation_energy_with_spin_orbit_eV_per_atom": -0.144, "band_gap_with_spin_orbit_eV": 0.0, "states_at_fermi_level_with_spin_orbit_per_eV_per_atom": 0.67, "dimensions_of_bonding": 3, "is_polar": false, "nearest_neighbours_Å": {"Nb–Nb": 2.54, "Nb–W": 2.89, "Nb–Ga": 2.91}, "neighbours": {"Nb": "10 Nb (1 at 2.54, 1 at 2.65 and 8 at 3.18 Å), 2 W at 2.89 Å and 2 Ga at 2.91 Å", "W": "12 Nb at 2.89 Å [icosahedron]", "Ga": "12 Nb at 2.91 Å [icosahedron]"}, "lowest_mixture_of_other_formulas": [{"formula": "Nb", "share_of_atoms": 0.438}, {"formula": "Nb3Ga2", "space_group": "P4/mbm", "share_of_atoms": 0.312, "formation_energy_eV_per_atom": -0.449, "structure_is_from": "the Materials Project"}, {"formula": "NbW", "space_group": "Fd-3m", "share_of_atoms": 0.25, "formation_energy_eV_per_atom": -0.058, "structure_is_from": "OQMD"}], "energy_above_that_mixture_meV_per_atom": 9}, "structure": {"cell": {"a": 5.186}, "sites": [["Nb", "6f", 0.2446, 0, 0.5], ["W", "1a", 0, 0, 0], ["Ga", "1b", 0.5, 0.5, 0.5]], "relaxed_in": "r²SCAN", "before_relaxation": {"source": "a calculated one from the Alexandria database", "space_group": "Pm-3", "cell": {"a": 5.218}, "sites": [["Nb", "6f", 0.2456, 0, 0.5], ["W", "1a", 0, 0, 0], ["Ga", "1b", 0.5, 0.5, 0.5]]}}, "notes_on_the_results": {"notes": ["No lower state came from starting with parallel or opposed spins."]}, "run_times": {"relaxation_and_ground_state": ["The learned potential PET-MAD, first guess at the structure, which DFT may not use (8 atoms): 13 s on 4 vCPUs (AMD EPYC).", "r²SCAN single point, 9 runs (8 atoms): from 5 s (250 k-points, light settings) to 18 s (250 k-points, spin-polarised, light settings) on 4 vCPUs (AMD EPYC), summing to 1.8 min.", "r²SCAN single point (16 atoms, 5×5×5 k-mesh, spin-polarised, light settings): 12 s on 16 vCPUs (AMD EPYC).", "r²SCAN relaxation (8 atoms, 250 k-points, 5 steps): 13 s on 4 vCPUs (AMD EPYC).", "r²SCAN single point with band energies (8 atoms, 432 k-points, bands at 100 k-points): 13 s on 4 vCPUs (AMD EPYC).", "r²SCAN single point with density of states (8 atoms, 128 k-points, 1,024-point k-mesh for the density of states): 10 s on 4 vCPUs (AMD EPYC).", "r²SCAN+SOC single point with density of states (8 atoms, 128 k-points, 1,024-point k-mesh for the density of states): 14 s on 16 vCPUs (AMD EPYC).", "Together these used 17 vCPU-minutes."]}}